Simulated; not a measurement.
{"series": "A free film of polar orthorhombic (Pca2₁) Hf0.5Zr0.5O2 with (100) faces, at its crystal's own lattice, bare", "what_changes": "the thickness", "about": "These values are gathered from the members' own records, and the series may have further members that aren't given here. A pair of members is compared in the methods that have both. The methods disagree on it if two put it in opposite orders, each by more than any stated margin, and it's otherwise too close to tell if one is within that margin. Signs are counted likewise. A percentage is null where the mean size is within the margin. Agreement between methods doesn't show that they're right.", "quantities": [{"quantity": "the mean surface energy of its two faces, in J/m²", "methods_and_checks": ["Single points, in VASP unless another code is named, on r²SCAN+rVV10 structures that the learned potential PET-MAD searched, at 0 K with static nuclei. One-shot HSE06 is HSE06's energy and levels on r²SCAN+rVV10's orbitals, without self-consistency. r²SCAN+rVV10's bare surface energies, as means over Wulff shapes, against 17 measured on oxides, nearly all by calorimetry on powders: 28% off on average (our mark is 25%), and 7 are too large in size; the changes between them are 79% off (mark 50%), and 37 of 49 go the right way. This missed our marks. The measurements disagree too: monoclinic ZrO2 has 3.45 J/m² by its heat of solution (Radha et al., 2009), and 1.93 by that of adsorbing water (Drazin and Castro, 2015). r²SCAN+rVV10's shifts of the outer atoms, against 18 from diffraction on TiO2, Al2O3, MgO and ZnO: 64% off on average (our mark is 40%), and 12 are too large in size; 16 of 18 have the right sign. This missed our marks. A search with twice the effort, from another seed, found a lower form, by over 0.02 J/m², in 0 of 40 bare films that keep their phase. The largest gain was 0.00 J/m², or 0% of their mean surface energy. The records give the forms so found, but a film with no such start may have missed as much."], "members": [{"member": "2 layers", "note": "It has left its phase, as it was cut."}, {"member": "3 layers", "note": "A film that we count as having left this phase is 0.50 J/m² lower in r²SCAN+rVV10. Any faces with which it leaves its phase are passed over, so its faces needn't be those that it has at other thicknesses.", "r²SCAN+rVV10": 2.25, "r²SCAN": 1.991, "PBEsol": 1.877, "LDA": 2.141, "one-shot HSE06": 1.842, "HSE06": 1.838}, {"member": "4 layers", "note": "A film that we count as having left this phase is 0.03 J/m² lower in r²SCAN+rVV10. It may be partway to the tetragonal (P4₂/nmc) phase, whose crystal, turned and evenly strained, fits its middle better than its own does: the atoms are a root-mean-square 0.21 Å off, against 0.26.", "r²SCAN+rVV10": 1.827, "r²SCAN": 1.559, "PBEsol": 1.507, "LDA": 1.79, "one-shot HSE06": 1.411, "HSE06": 1.408}, {"member": "5 layers", "r²SCAN+rVV10": 1.857, "r²SCAN": 1.586, "PBEsol": 1.531, "LDA": 1.812, "one-shot HSE06": 1.437, "HSE06": 1.434}, {"member": "6 layers", "note": "A film that we count as having left this phase is 0.04 J/m² lower in r²SCAN+rVV10.", "r²SCAN+rVV10": 1.874, "r²SCAN": 1.602, "PBEsol": 1.544, "LDA": 1.822, "one-shot HSE06": 1.452, "HSE06": 1.449}, {"member": "7 layers", "r²SCAN+rVV10": 1.878, "r²SCAN": 1.604, "PBEsol": 1.546, "LDA": 1.827, "one-shot HSE06": 1.454, "HSE06": 1.451}, {"member": "8 layers", "r²SCAN+rVV10": 1.882, "r²SCAN": 1.609, "PBEsol": 1.55, "LDA": 1.829, "one-shot HSE06": 1.458, "HSE06": 1.455, "PBEsol in Quantum ESPRESSO": 1.54}, {"member": "12 layers", "r²SCAN+rVV10": 1.883, "r²SCAN": 1.609, "PBEsol": 1.551, "LDA": 1.832, "one-shot HSE06": 1.458}], "agreement": {"margin": 0.02, "all methods": {"on_each_member's_sign": {"agree": 7, "disagree": 0}, "on_each_pair's_order": {"agree": 11, "disagree": 0, "too_close_to_tell": 10}}, "r²SCAN against r²SCAN+rVV10": {"on_each_member's_sign": {"agree": 7, "disagree": 0}, "on_each_pair's_order": {"agree": 13, "disagree": 0, "too_close_to_tell": 8}, "mean_difference": -0.27, "mean_absolute_difference_as_percent_of_the_mean_size": 14.1, "mean_absolute_difference_in_changes_between_members_as_percent_of_their_mean_size": 4.4}, "PBEsol against r²SCAN+rVV10": {"on_each_member's_sign": {"agree": 7, "disagree": 0}, "on_each_pair's_order": {"agree": 11, "disagree": 0, "too_close_to_tell": 10}, "mean_difference": -0.335, "mean_absolute_difference_as_percent_of_the_mean_size": 17.4, "mean_absolute_difference_in_changes_between_members_as_percent_of_their_mean_size": 13.0}, "LDA against r²SCAN+rVV10": {"on_each_member's_sign": {"agree": 7, "disagree": 0}, "on_each_pair's_order": {"agree": 11, "disagree": 0, "too_close_to_tell": 10}, "mean_difference": -0.0569, "mean_absolute_difference_as_percent_of_the_mean_size": 3.0, "mean_absolute_difference_in_changes_between_members_as_percent_of_their_mean_size": 17.5}, "one-shot HSE06 against r²SCAN+rVV10": {"on_each_member's_sign": {"agree": 7, "disagree": 0}, "on_each_pair's_order": {"agree": 13, "disagree": 0, "too_close_to_tell": 8}, "mean_difference": -0.42, "mean_absolute_difference_as_percent_of_the_mean_size": 21.8, "mean_absolute_difference_in_changes_between_members_as_percent_of_their_mean_size": 5.3}, "HSE06 against r²SCAN+rVV10": {"on_each_member's_sign": {"agree": 6, "disagree": 0}, "on_each_pair's_order": {"agree": 10, "disagree": 0, "too_close_to_tell": 5}, "mean_difference": -0.422, "mean_absolute_difference_as_percent_of_the_mean_size": 21.9, "mean_absolute_difference_in_changes_between_members_as_percent_of_their_mean_size": 4.6}}}, {"quantity": "the film's energy over the compound's usual crystal, in meV per cation", "methods_and_checks": ["Single points, in VASP unless another code is named, on r²SCAN+rVV10 structures that the learned potential PET-MAD searched, at 0 K with static nuclei. One-shot HSE06 is HSE06's energy and levels on r²SCAN+rVV10's orbitals, without self-consistency. r²SCAN+rVV10's bare surface energies, as means over Wulff shapes, against 17 measured on oxides, nearly all by calorimetry on powders: 28% off on average (our mark is 25%), and 7 are too large in size; the changes between them are 79% off (mark 50%), and 37 of 49 go the right way. This missed our marks. The measurements disagree too: monoclinic ZrO2 has 3.45 J/m² by its heat of solution (Radha et al., 2009), and 1.93 by that of adsorbing water (Drazin and Castro, 2015). r²SCAN+rVV10's shifts of the outer atoms, against 18 from diffraction on TiO2, Al2O3, MgO and ZnO: 64% off on average (our mark is 40%), and 12 are too large in size; 16 of 18 have the right sign. This missed our marks. A search with twice the effort, from another seed, found a lower form, by over 0.02 J/m², in 0 of 40 bare films that keep their phase. The largest gain was 0.00 J/m², or 0% of their mean surface energy. The records give the forms so found, but a film with no such start may have missed as much."], "members": [{"member": "2 layers", "note": "It has left its phase, as it was cut.", "r²SCAN+rVV10": 1340.8, "r²SCAN": 1163.3, "PBEsol": 1123.9, "LDA": 1329.0, "one-shot HSE06": 1062.6, "HSE06": 1062.4}, {"member": "3 layers", "note": "A film that we count as having left this phase is 0.50 J/m² lower in r²SCAN+rVV10. Any faces with which it leaves its phase are passed over, so its faces needn't be those that it has at other thicknesses.", "r²SCAN+rVV10": 1232.3, "r²SCAN": 1111.0, "PBEsol": 1051.1, "LDA": 1179.2, "one-shot HSE06": 1043.4, "HSE06": 1041.7}, {"member": "4 layers", "note": "A film that we count as having left this phase is 0.03 J/m² lower in r²SCAN+rVV10. It may be partway to the tetragonal (P4₂/nmc) phase, whose crystal, turned and evenly strained, fits its middle better than its own does: the atoms are a root-mean-square 0.21 Å off, against 0.26.", "r²SCAN+rVV10": 765.9, "r²SCAN": 674.9, "PBEsol": 655.1, "LDA": 755.6, "one-shot HSE06": 627.4, "HSE06": 626.9}, {"member": "5 layers", "r²SCAN+rVV10": 630.0, "r²SCAN": 559.5, "PBEsol": 542.6, "LDA": 620.0, "one-shot HSE06": 523.4, "HSE06": 523.0}, {"member": "6 layers", "note": "A film that we count as having left this phase is 0.04 J/m² lower in r²SCAN+rVV10.", "r²SCAN+rVV10": 535.8, "r²SCAN": 479.6, "PBEsol": 464.7, "LDA": 526.6, "one-shot HSE06": 451.2, "HSE06": 450.8}, {"member": "7 layers", "r²SCAN+rVV10": 465.6, "r²SCAN": 419.4, "PBEsol": 406.8, "LDA": 458.7, "one-shot HSE06": 396.8, "HSE06": 396.5}, {"member": "8 layers", "r²SCAN+rVV10": 413.2, "r²SCAN": 374.8, "PBEsol": 363.6, "LDA": 407.2, "one-shot HSE06": 356.2, "HSE06": 356.0}, {"member": "12 layers", "r²SCAN+rVV10": 288.5, "r²SCAN": 268.0, "PBEsol": 260.9, "LDA": 286.4, "one-shot HSE06": 259.5}], "agreement": {"margin": 3.0, "all methods": {"on_each_member's_sign": {"agree": 8, "disagree": 0}, "on_each_pair's_order": {"agree": 28, "disagree": 0}}, "r²SCAN against r²SCAN+rVV10": {"on_each_member's_sign": {"agree": 8, "disagree": 0}, "on_each_pair's_order": {"agree": 28, "disagree": 0}, "mean_difference": -77.7, "mean_absolute_difference_as_percent_of_the_mean_size": 11.0, "mean_absolute_difference_in_changes_between_members_as_percent_of_their_mean_size": 13.3}, "PBEsol against r²SCAN+rVV10": {"on_each_member's_sign": {"agree": 8, "disagree": 0}, "on_each_pair's_order": {"agree": 28, "disagree": 0}, "mean_difference": -100.0, "mean_absolute_difference_as_percent_of_the_mean_size": 14.2, "mean_absolute_difference_in_changes_between_members_as_percent_of_their_mean_size": 17.3}, "LDA against r²SCAN+rVV10": {"on_each_member's_sign": {"agree": 8, "disagree": 0}, "on_each_pair's_order": {"agree": 28, "disagree": 0}, "mean_difference": -13.7, "mean_absolute_difference_as_percent_of_the_mean_size": 1.9, "mean_absolute_difference_in_changes_between_members_as_percent_of_their_mean_size": 3.2}, "one-shot HSE06 against r²SCAN+rVV10": {"on_each_member's_sign": {"agree": 8, "disagree": 0}, "on_each_pair's_order": {"agree": 28, "disagree": 0}, "mean_difference": -119.0, "mean_absolute_difference_as_percent_of_the_mean_size": 16.8, "mean_absolute_difference_in_changes_between_members_as_percent_of_their_mean_size": 21.2}, "HSE06 against r²SCAN+rVV10": {"on_each_member's_sign": {"agree": 7, "disagree": 0}, "on_each_pair's_order": {"agree": 21, "disagree": 0}, "mean_difference": -132.0, "mean_absolute_difference_as_percent_of_the_mean_size": 17.2, "mean_absolute_difference_in_changes_between_members_as_percent_of_their_mean_size": 21.1}}}, {"quantity": "the film's gap, in eV", "methods_and_checks": ["Single points, in VASP unless another code is named, on r²SCAN+rVV10 structures that the learned potential PET-MAD searched, at 0 K with static nuclei. One-shot HSE06 is HSE06's energy and levels on r²SCAN+rVV10's orbitals, without self-consistency. The crystals' ionisation energies in HSE06, one-shot or self-consistent, against 9 from photoemission on oxides and GaN: 7% off on average (our mark is 10%), and 3 are too large in size; the changes between them are 71% off (mark 50%), and 24 of 27 go the right way. This missed our marks. A search with twice the effort, from another seed, found a lower form, by over 0.02 J/m², in 0 of 40 bare films that keep their phase. The largest gain was 0.00 J/m², or 0% of their mean surface energy. The records give the forms so found, but a film with no such start may have missed as much. One-shot gaps are wider than self-consistent ones by 10% in TiO2, 32% in CeO2, and within 5% of them in our other compounds that had both."], "members": [{"member": "2 layers", "note": "It has left its phase, as it was cut.", "r²SCAN+rVV10": 4.33, "one-shot HSE06": 5.56, "HSE06": 5.45}, {"member": "3 layers", "note": "A film that we count as having left this phase is 0.50 J/m² lower in r²SCAN+rVV10. Any faces with which it leaves its phase are passed over, so its faces needn't be those that it has at other thicknesses.", "r²SCAN+rVV10": 3.75, "one-shot HSE06": 4.96, "HSE06": 4.86}, {"member": "4 layers", "note": "A film that we count as having left this phase is 0.03 J/m² lower in r²SCAN+rVV10. It may be partway to the tetragonal (P4₂/nmc) phase, whose crystal, turned and evenly strained, fits its middle better than its own does: the atoms are a root-mean-square 0.21 Å off, against 0.26.", "r²SCAN+rVV10": 4.05, "one-shot HSE06": 5.29, "HSE06": 5.19}, {"member": "5 layers", "r²SCAN+rVV10": 3.96, "one-shot HSE06": 5.2, "HSE06": 5.09}, {"member": "6 layers", "note": "A film that we count as having left this phase is 0.04 J/m² lower in r²SCAN+rVV10.", "r²SCAN+rVV10": 3.88, "one-shot HSE06": 5.12, "HSE06": 5.01}, {"member": "7 layers", "r²SCAN+rVV10": 3.83, "one-shot HSE06": 5.06, "HSE06": 4.94}, {"member": "8 layers", "r²SCAN+rVV10": 3.79, "one-shot HSE06": 5.02, "HSE06": 4.9}, {"member": "12 layers", "r²SCAN+rVV10": 3.62, "one-shot HSE06": 4.85}], "agreement": {"margin": 0.05, "all methods": {"on_each_member's_sign": {"agree": 8, "disagree": 0}, "on_each_pair's_order": {"agree": 25, "disagree": 0, "too_close_to_tell": 3}}, "one-shot HSE06 against r²SCAN+rVV10": {"on_each_member's_sign": {"agree": 8, "disagree": 0}, "on_each_pair's_order": {"agree": 25, "disagree": 0, "too_close_to_tell": 3}, "mean_difference": 1.23, "mean_absolute_difference_as_percent_of_the_mean_size": 31.6, "mean_absolute_difference_in_changes_between_members_as_percent_of_their_mean_size": 4.1}, "HSE06 against r²SCAN+rVV10": {"on_each_member's_sign": {"agree": 7, "disagree": 0}, "on_each_pair's_order": {"agree": 18, "disagree": 0, "too_close_to_tell": 3}, "mean_difference": 1.12, "mean_absolute_difference_as_percent_of_the_mean_size": 28.5, "mean_absolute_difference_in_changes_between_members_as_percent_of_their_mean_size": 6.3}}}, {"quantity": "the crystal's ionisation energy through the film's faces, as their mean, in eV", "methods_and_checks": ["Single points, in VASP unless another code is named, on r²SCAN+rVV10 structures that the learned potential PET-MAD searched, at 0 K with static nuclei. One-shot HSE06 is HSE06's energy and levels on r²SCAN+rVV10's orbitals, without self-consistency. The crystals' ionisation energies in HSE06, one-shot or self-consistent, against 9 from photoemission on oxides and GaN: 7% off on average (our mark is 10%), and 3 are too large in size; the changes between them are 71% off (mark 50%), and 24 of 27 go the right way. This missed our marks. A search with twice the effort, from another seed, found a lower form, by over 0.02 J/m², in 0 of 40 bare films that keep their phase. The largest gain was 0.00 J/m², or 0% of their mean surface energy. The records give the forms so found, but a film with no such start may have missed as much. One-shot gaps are wider than self-consistent ones by 10% in TiO2, 32% in CeO2, and within 5% of them in our other compounds that had both."], "members": [{"member": "2 layers", "note": "It has left its phase, as it was cut."}, {"member": "3 layers", "note": "A film that we count as having left this phase is 0.50 J/m² lower in r²SCAN+rVV10. Any faces with which it leaves its phase are passed over, so its faces needn't be those that it has at other thicknesses.", "r²SCAN+rVV10": 7.75, "one-shot HSE06": 8.5, "HSE06": 8.5}, {"member": "4 layers", "note": "A film that we count as having left this phase is 0.03 J/m² lower in r²SCAN+rVV10. It may be partway to the tetragonal (P4₂/nmc) phase, whose crystal, turned and evenly strained, fits its middle better than its own does: the atoms are a root-mean-square 0.21 Å off, against 0.26.", "r²SCAN+rVV10": 7.8, "one-shot HSE06": 8.55, "HSE06": 8.55}, {"member": "5 layers", "r²SCAN+rVV10": 7.88, "one-shot HSE06": 8.63, "HSE06": 8.63}, {"member": "6 layers", "note": "A film that we count as having left this phase is 0.04 J/m² lower in r²SCAN+rVV10.", "r²SCAN+rVV10": 7.88, "one-shot HSE06": 8.64, "HSE06": 8.63}, {"member": "7 layers", "r²SCAN+rVV10": 7.9, "one-shot HSE06": 8.65, "HSE06": 8.65}, {"member": "8 layers", "r²SCAN+rVV10": 7.9, "one-shot HSE06": 8.65, "HSE06": 8.65}, {"member": "12 layers", "r²SCAN+rVV10": 7.9, "one-shot HSE06": 8.65}], "agreement": {"margin": 0.05, "all methods": {"on_each_member's_sign": {"agree": 7, "disagree": 0}, "on_each_pair's_order": {"agree": 10, "disagree": 0, "too_close_to_tell": 11}}, "one-shot HSE06 against r²SCAN+rVV10": {"on_each_member's_sign": {"agree": 7, "disagree": 0}, "on_each_pair's_order": {"agree": 10, "disagree": 0, "too_close_to_tell": 11}, "mean_difference": 0.751, "mean_absolute_difference_as_percent_of_the_mean_size": 9.6, "mean_absolute_difference_in_changes_between_members_as_percent_of_their_mean_size": 4.5}, "HSE06 against r²SCAN+rVV10": {"on_each_member's_sign": {"agree": 6, "disagree": 0}, "on_each_pair's_order": {"agree": 8, "disagree": 0, "too_close_to_tell": 7}, "mean_difference": 0.75, "mean_absolute_difference_as_percent_of_the_mean_size": 9.6, "mean_absolute_difference_in_changes_between_members_as_percent_of_their_mean_size": 0.0}}}, {"quantity": "the mean surface stress, in N/m", "methods_and_checks": ["Single points, in VASP unless another code is named, on r²SCAN+rVV10 structures that the learned potential PET-MAD searched, at 0 K with static nuclei. One-shot HSE06 is HSE06's energy and levels on r²SCAN+rVV10's orbitals, without self-consistency. It hasn't been checked against measurements. A search with twice the effort, from another seed, found a lower form, by over 0.02 J/m², in 0 of 40 bare films that keep their phase. The largest gain was 0.00 J/m², or 0% of their mean surface energy. The records give the forms so found, but a film with no such start may have missed as much."], "members": [{"member": "2 layers", "note": "It has left its phase, as it was cut."}, {"member": "3 layers", "note": "A film that we count as having left this phase is 0.50 J/m² lower in r²SCAN+rVV10. Any faces with which it leaves its phase are passed over, so its faces needn't be those that it has at other thicknesses.", "r²SCAN+rVV10": -0.37}, {"member": "4 layers", "note": "A film that we count as having left this phase is 0.03 J/m² lower in r²SCAN+rVV10. It may be partway to the tetragonal (P4₂/nmc) phase, whose crystal, turned and evenly strained, fits its middle better than its own does: the atoms are a root-mean-square 0.21 Å off, against 0.26.", "r²SCAN+rVV10": 0.96}, {"member": "5 layers", "r²SCAN+rVV10": 0.98}, {"member": "6 layers", "note": "A film that we count as having left this phase is 0.04 J/m² lower in r²SCAN+rVV10.", "r²SCAN+rVV10": 0.98}, {"member": "7 layers", "r²SCAN+rVV10": 1.06}, {"member": "8 layers", "r²SCAN+rVV10": 1.06}, {"member": "12 layers", "r²SCAN+rVV10": 1.14}]}, {"quantity": "the vacuum's level beside the polarisation's negative face, over that beside its positive one, in eV", "methods_and_checks": ["Single points, in VASP unless another code is named, on r²SCAN+rVV10 structures that the learned potential PET-MAD searched, at 0 K with static nuclei. One-shot HSE06 is HSE06's energy and levels on r²SCAN+rVV10's orbitals, without self-consistency. It hasn't been checked against measurements. A search with twice the effort, from another seed, found a lower form, by over 0.02 J/m², in 0 of 40 bare films that keep their phase. The largest gain was 0.00 J/m², or 0% of their mean surface energy. The records give the forms so found, but a film with no such start may have missed as much."], "members": [{"member": "2 layers", "note": "It has left its phase, as it was cut.", "r²SCAN+rVV10": 0.0, "r²SCAN": 0.0, "PBEsol": 0.0, "LDA": 0.0}, {"member": "3 layers", "note": "A film that we count as having left this phase is 0.50 J/m² lower in r²SCAN+rVV10. Any faces with which it leaves its phase are passed over, so its faces needn't be those that it has at other thicknesses.", "r²SCAN+rVV10": 0.12, "r²SCAN": 0.12, "PBEsol": 0.09, "LDA": 0.1}, {"member": "4 layers", "note": "A film that we count as having left this phase is 0.03 J/m² lower in r²SCAN+rVV10. It may be partway to the tetragonal (P4₂/nmc) phase, whose crystal, turned and evenly strained, fits its middle better than its own does: the atoms are a root-mean-square 0.21 Å off, against 0.26.", "r²SCAN+rVV10": 0.05, "r²SCAN": 0.05, "PBEsol": 0.05, "LDA": 0.05}, {"member": "5 layers", "r²SCAN+rVV10": 0.13, "r²SCAN": 0.13, "PBEsol": 0.12, "LDA": 0.11}, {"member": "6 layers", "note": "A film that we count as having left this phase is 0.04 J/m² lower in r²SCAN+rVV10.", "r²SCAN+rVV10": 0.2, "r²SCAN": 0.2, "PBEsol": 0.18, "LDA": 0.18}, {"member": "7 layers", "r²SCAN+rVV10": 0.24, "r²SCAN": 0.24, "PBEsol": 0.22, "LDA": 0.22}, {"member": "8 layers", "r²SCAN+rVV10": 0.3, "r²SCAN": 0.3, "PBEsol": 0.27, "LDA": 0.26}, {"member": "12 layers", "r²SCAN+rVV10": 0.46, "r²SCAN": 0.46, "PBEsol": 0.42, "LDA": 0.41}], "agreement": {"margin": 0.05, "all methods": {"on_each_member's_sign": {"agree": 6, "disagree": 0, "too_close_to_tell": 2}, "on_each_pair's_order": {"agree": 23, "disagree": 0, "too_close_to_tell": 5}}, "r²SCAN against r²SCAN+rVV10": {"on_each_member's_sign": {"agree": 6, "disagree": 0, "too_close_to_tell": 2}, "on_each_pair's_order": {"agree": 25, "disagree": 0, "too_close_to_tell": 3}, "mean_difference": 0.0, "mean_absolute_difference_as_percent_of_the_mean_size": 0.0, "mean_absolute_difference_in_changes_between_members_as_percent_of_their_mean_size": 0.0}, "PBEsol against r²SCAN+rVV10": {"on_each_member's_sign": {"agree": 6, "disagree": 0, "too_close_to_tell": 2}, "on_each_pair's_order": {"agree": 23, "disagree": 0, "too_close_to_tell": 5}, "mean_difference": -0.0188, "mean_absolute_difference_as_percent_of_the_mean_size": 10.0, "mean_absolute_difference_in_changes_between_members_as_percent_of_their_mean_size": 10.0}, "LDA against r²SCAN+rVV10": {"on_each_member's_sign": {"agree": 6, "disagree": 0, "too_close_to_tell": 2}, "on_each_pair's_order": {"agree": 23, "disagree": 0, "too_close_to_tell": 5}, "mean_difference": -0.0213, "mean_absolute_difference_as_percent_of_the_mean_size": 11.3, "mean_absolute_difference_in_changes_between_members_as_percent_of_their_mean_size": 11.2}}}, {"quantity": "the polar shift in the film's middle, as a percentage of the crystal's", "methods_and_checks": ["Single points, in VASP unless another code is named, on r²SCAN+rVV10 structures that the learned potential PET-MAD searched, at 0 K with static nuclei. One-shot HSE06 is HSE06's energy and levels on r²SCAN+rVV10's orbitals, without self-consistency. It hasn't been checked against measurements. A search with twice the effort, from another seed, found a lower form, by over 0.02 J/m², in 0 of 40 bare films that keep their phase. The largest gain was 0.00 J/m², or 0% of their mean surface energy. The records give the forms so found, but a film with no such start may have missed as much."], "members": [{"member": "2 layers", "note": "It has left its phase, as it was cut."}, {"member": "3 layers", "note": "A film that we count as having left this phase is 0.50 J/m² lower in r²SCAN+rVV10. Any faces with which it leaves its phase are passed over, so its faces needn't be those that it has at other thicknesses.", "r²SCAN+rVV10": 76.0}, {"member": "4 layers", "note": "A film that we count as having left this phase is 0.03 J/m² lower in r²SCAN+rVV10. It may be partway to the tetragonal (P4₂/nmc) phase, whose crystal, turned and evenly strained, fits its middle better than its own does: the atoms are a root-mean-square 0.21 Å off, against 0.26.", "r²SCAN+rVV10": 40.0}, {"member": "5 layers", "r²SCAN+rVV10": 75.0}, {"member": "6 layers", "note": "A film that we count as having left this phase is 0.04 J/m² lower in r²SCAN+rVV10.", "r²SCAN+rVV10": 84.0}, {"member": "7 layers", "r²SCAN+rVV10": 88.0}, {"member": "8 layers", "r²SCAN+rVV10": 91.0}, {"member": "12 layers", "r²SCAN+rVV10": 98.0}]}]}